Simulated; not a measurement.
{"molecule": "AcOH", "what": "The cross section and rate for the ionisation of acetic acid by electrons, with its polarisability, in the gas", "formula": "C2H4O2", "smiles": "CC(O)=O", "about": "Each species is calculated as one molecule in vacuum, in its lowest form found. Molecules are chosen to fill series, and some have never been made.", "series": ["The ions of the acids RCOOH, in the gas"], "method": {"structure": "The lowest form found of the neutral, a singlet, from starts that the learned potential OrbMol-v2 proposed. It was relaxed in ωB97X-D3(BJ), in PySCF.", "cross_section": "The binary-encounter-Bethe (BEB) model of Kim and Rudd (Phys. Rev. A 50, 3954), a formula with no fitted constant, on the binding and kinetic energies of Hartree–Fock orbitals from PySCF 2.15.1. Those are in def2-TZVP. The level with the largest share (99%) of the orbital that ωB97X-D3(BJ)'s ion lacks is moved to ωB97M-V's vertical ionisation energy, as is any that lies above that, and the others keep Hartree–Fock's energies, which are often too deep. The rates depend strongly on those levels, so they're rougher than the peak. It's the total over all the ions that a collision gives, but leaves out excitation followed by autoionisation. Orbitals of like energies are listed together.", "on_G₀W₀'s_levels": "The same sum, on ωB97X-D3(BJ)'s orbitals in that basis, with their binding energies from PySCF's G₀W₀ (density-fitted, by analytic continuation), and with no level moved. Each estimates a band of the photoelectron spectrum, without spin–orbit coupling, though beyond about 20 eV a real band often breaks up into satellites. Levels that DFT puts deeper than 40 eV only keep DFT's energies, and are marked so. A level's make-up is Löwdin's, in the free atoms' orbitals.", "dipole_and_polarisability": "ωB97M-V without its VV10 term, in PySCF, with all electrons in x2c-TZVPPall and diffuse functions. The polarisability is the electronic part alone, from the dipole in small static fields."}, "checks_against_measurements": ["On 13 measured peak cross sections of main-group molecules (etchants, CO2 and halides of Si, Ga, Ge and Sn), BEB on Hartree–Fock's levels is off by a mean of 1.54 Å² (20.6%), and it misses the limits that were set beforehand (20% in values, 50% in their differences, and 85% of those with the right sign). Its mean signed error is -9.8%, and its largest is 3.71 Å². Its differences between related molecules are 38% off, and 10 of the 11 that are clearly not zero have the right sign. On those 13, BEB on G₀W₀'s levels is off by 22.7%, and misses the limits too. On 7 more (alcohols, oxides of nitrogen and C2H2), which are too few to judge, the two are off by 12.5% and 20.6%, or 16.1% and 19.5% with a rough value for SiMe4.", "The rates, and the cross sections away from the peak, aren't checked.", "On 240 measured photoelectron bands up to 20 eV, of 50 small closed-shell molecules with no metal (matched in order), G₀W₀ is off by a mean of 0.24 eV (1.6%) and at most 1.0 eV, which passes the limit of 3% that was set beforehand. On 58 measured first bands of closed shells, many with heavy atoms, G₀W₀ is off by a mean of 0.15 eV (1.3%) and at most 0.5 eV, which passes the limit of 3% that was set beforehand. Radicals' aren't checked.", "On 16 measured polarisabilities (of hydrides, halides, three metallocenes and OsO4), ωB97M-V is off by a mean of 0.31 Å³ (3.6%), which passes the limit of 6% that was set beforehand, as do its trends. Its mean signed error is -2.2%, and its largest is 0.93 Å³. Its differences between related molecules are 11% off, and 23 of the 23 that are clearly not zero have the right sign."], "vertical_ionisation_energy_eV": {"ωB97M-V": 10.78, "PBE0-D3(BJ)": 10.65, "r²SCAN-D4": 10.53, "B2GP-PLYP-D3(BJ)": 10.89, "CCSD(T)": 10.93}, "Hartree–Fock_orbitals_[binding_eV,kinetic_eV,electrons]": [[12.4, 63.2, 2, "moved to the ionisation energy"], [13.2, 58.9, 2], [15.3, 38.2, 2], [15.6, 34.9, 2], [15.9, 54.4, 2], [17.7, 40.2, 2], [18.6, 47.7, 2], [19.2, 63.5, 2], [22.4, 51.3, 2], [28.0, 39.2, 2], [37.1, 76.9, 2], [39.9, 68.0, 2], [307.9, 436.0, 4], [560.0, 794.4, 4]], "BEB_cross_section_Å²": {"12 eV": 0.0864, "15 eV": 0.387, "20 eV": 1.54, "30 eV": 3.88, "50 eV": 6.23, "70 eV": 7.03, "100 eV": 7.21, "200 eV": 6.13, "500 eV": 3.8, "1000 eV": 2.35}, "its_peak": {"eV": 92, "Å²": 7.22}, "BEB_rate_coefficient_for_Maxwellian_electrons_m³_per_s": {"kT = 2 eV": {"value": 6.5e-17, "with_the_methods'_highest_and_lowest_ionisation_energies": [6.1e-17, 7.3e-17]}, "kT = 3 eV": {"value": 6.8e-16, "with_the_methods'_highest_and_lowest_ionisation_energies": [6.6e-16, 7.3e-16]}, "kT = 5 eV": {"value": 5.7e-15, "with_the_methods'_highest_and_lowest_ionisation_energies": [5.6e-15, 5.9e-15]}, "kT = 10 eV": {"value": 3.7e-14, "with_the_methods'_highest_and_lowest_ionisation_energies": [3.7e-14, 3.8e-14]}}, "on_G₀W₀'s_levels": {"G₀W₀_levels_[binding_eV,kinetic_eV,electrons,make-up]": [[11.0, 65.4, 2, "87% O 2p"], [12.3, 63.5, 2, "95% O 2p"], [14.3, 39.2, 2, "42% C 2p, 31% O 2p"], [14.5, 60.5, 2, "61% O 2p, 20% C 2p"], [14.9, 33.5, 2, "52% C 2p, 34% H 1s"], [16.5, 37.5, 2, "50% C 2p, 36% O 2p"], [16.8, 51.8, 2, "52% O 2p, 30% C 2p"], [17.2, 59.0, 2, "48% O 2p"], [20.7, 51.3, 2, "47% O 2p, 21% H 1s"], [24.8, 40.2, 2, "46% C 2s, 23% H 1s"], [31.8, 78.1, 2, "64% O 2s, 25% C 2p"], [34.4, 68.2, 2, "57% O 2s, 21% C 2s"], [281.6, 435.5, 4, "99% C 1s", "DFT's"], [523.4, 793.8, 4, "100% O 1s", "DFT's"]], "BEB_cross_section_Å²": {"12 eV": 0.0621, "15 eV": 0.464, "20 eV": 1.95, "30 eV": 4.55, "50 eV": 7.08, "70 eV": 7.88, "100 eV": 8.01, "200 eV": 6.75, "500 eV": 4.15, "1000 eV": 2.56}, "its_peak": {"eV": 89, "Å²": 8.04}, "BEB_rate_coefficient_for_Maxwellian_electrons_m³_per_s": {"kT = 2 eV": 7.4e-17, "kT = 3 eV": 8.2e-16, "kT = 5 eV": 6.9e-15, "kT = 10 eV": 4.4e-14}, "agreement": "Its first level, at 11.04 eV, is 2% above ωB97M-V's vertical ionisation energy. Its peak is 11% above that on Hartree–Fock's levels, and its rate at kT = 3 eV is 20% above theirs."}, "in_ωB97M-V": {"dipole_moment_D": 1.77, "mean_polarisability_Å³": 5.06}, "atoms_in_ωB97X-D3(BJ)_Å": "C 0.000 0.000 0.000; C 1.446 0.397 -0.091; O 2.267 -0.671 0.038; O 1.865 1.512 -0.257; H -0.626 0.881 -0.121; H -0.190 -0.468 0.968; H -0.227 -0.736 -0.774; H 3.171 -0.332 -0.030", "run_times": ["ωB97X-D3(BJ) relaxations of a neutral species, with its vibrations, and its single points in four functionals and with spin–orbit coupling, and its ions at that structure, its Hartree–Fock orbitals and its dipole in small fields, in PySCF (8 atoms): 188 s on 4 vCPUs (AMD EPYC).", "ωB97X-D3(BJ) single points of a neutral and its cation, with the neutral's Hartree–Fock orbitals and G0W0 levels, in PySCF (8 atoms): 24 s on 4 vCPUs (AMD EPYC)."]}